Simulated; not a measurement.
{"formula": "TiC", "space_group": "Fm-3m", "property": "dilute substitutional solute", "of": {"solute": "Sc", "on_the_site_of": "Ti"}, "method": {"name": "r²SCAN supercell, relaxed in a fixed cell and corrected for its strain", "program": "dft", "known_error": "In pure non-magnetic metals, plain r²SCAN missed 22 measured heats of solution by 0.13 eV on average and up to 0.5, 32 changes of volume by 0.6 Å³ and up to 3.8, with transition metals' the worst, and 18 bindings with a vacancy by 0.07 eV and up to 0.2, and all three heats at saturation were 0.3 to 0.7 eV too high; no compound was checked."}, "notes": ["One atom of Sc took the place of one of Ti in a supercell of 72 atoms that repeats every 9.7 Å, and the atoms were relaxed in the fixed cell.", "No site between the atoms was calculated. Each relaxation kept its starting symmetry, so a lower form with less would have been missed. Zero-point motion and the entropy of vibrations are left out."], "values": {"replaces": "Ti", "heat_of_solution_from_its_element_eV": -0.63, "chemical_potential_of_the_replaced_atom_for_that_heat_from_its_element_eV": -1.96, "heat_of_solution_at_saturation_eV": 0.56, "change_of_volume_Å3_per_solute_atom": 4.3, "strongest_binding_with_a_neighbouring_vacancy_that_is_not_rare_at_that_chemical_potential_eV": 0.26, "that_vacancy_is_of": "C"}, "structure": {"cell": {"a": 4.328}, "sites": [["Ti", "4a", 0, 0, 0], ["C", "4b", 0.5, 0.5, 0.5]], "relaxed_in": "r²SCAN", "starting_structure": "a measured one from the Crystallography Open Database"}, "ground_state": {"method": "r²SCAN", "program": "dft", "energy_above_hull_meV_per_atom": 0, "magnetic_order": "none"}, "notes_on_the_results": {"notes": ["Its heat of solution on Ti is −0.63 eV, counted from hcp Sc (space group P6_3/mmc, ferromagnetic in r²SCAN, unlike the real metal; the moments lower it by about 40 meV per atom), so dissolving it gives off heat. That is for the growth of the host that favours the solute most, with a chemical potential, counted from the element at 0 K, of −1.96 eV for Ti, in equilibrium with elemental C. At saturation the heat on Ti is 0.56 eV, with chemical potentials, counted from the elements at 0 K, of −0.90 eV for Sc and −1.66 eV for Ti, in equilibrium with solid Sc₄C₃ from the Materials Project and solid Sc₁₅C₁₉ from the Materials Project. The higher that is, the less dissolves there. The other elements' sites weren't calculated, and may be cheaper.", "Relaxing moves the nearest atoms: 6 C by 0.06 Å outwards on average. By the cell's stress and the host's bulk modulus, each atom of Sc would swell the crystal by 4.3 Å³, or 42% of a mean atom's volume. For the fixed cell's strain, 0.01 eV has been taken off its energy there. The Sc has next to no moment.", "Its binding energy with a vacancy of C at 2.16 Å is 0.26 eV, so they attract. There the Sc, which is on Ti, hardly moves towards the empty site or away. With other neighbours it is −0.12 eV for Ti at 3.06 Å. Each is counted from the solute and the vacancy in cells of their own, with every cell corrected for its strain. A lone vacancy takes 0.71 eV on C and 7.42 eV on Ti, in the growth for which the heat of solution is given. A kind that takes over 0.3 eV more than the cheapest is rare, and its binding doesn't count."]}, "run_times": {"this_property": ["Choice of a supercell: 4 s on 16 vCPUs (Intel Xeon).", "r²SCAN single point, 3 runs (2 atoms, 7,776 k-points): 40 to 48 s each on 4 vCPUs, summing to 2.3 min.", "r²SCAN single point, 12 runs: from 25 s (72 atoms, 3×3×3 k-mesh, spin-polarised) to 4.8 min (71 atoms, 6×6×6 k-mesh) on 16 vCPUs, summing to 22 min.", "r²SCAN relaxation in a fixed cell, 10 runs (3×3×3 k-mesh): from 17 s (72 atoms, 4 steps) to 85 s (71 atoms, 5 steps) on 16 vCPUs (AMD EPYC), summing to 6.6 min.", "Together these used 7.8 vCPU-hours.", "Its runs, timed or not, include those on the perfect crystal, but not any shared ones behind its elements' energies and its competing phases."]}}